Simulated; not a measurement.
{"formula": "Ca3Pd4Si2", "space_group": "C2/m", "property": "Bader charges", "method": {"name": "r²SCAN, with Bader's analysis of the density", "program": "our DFT code", "known_error": "In our tests on over 100 crystals, our DFT code's and VASP's mean charges of an element differed by 0.01 e in the median, and by about 0.3 e at most, in perchlorates, where our DFT code's match a calculation with all the electrons."}, "notes": ["A Bader charge is not an oxidation state: in a salt it's usually smaller, and in an alloy it also counts how the atoms share the space.", "Our own script averages the atoms' charges, and gives any maximum of the density on a bond between two like atoms of a non-metal or metalloid to those atoms.", "Electrons between the atoms, as in an electride, count as an atom's unless the density has a maximum there."], "values": {"mean_charges_e": {"Ca": 1.41, "Pd": -1.15, "Si": 0.18}, "mean_basin_volumes_Å3": {"Ca": 14.1, "Pd": 26.5, "Si": 18.5}}, "structure": {"cell": {"a": 10.842, "b": 4.192, "c": 8.8, "beta": 111.92}, "sites": [["Ca", "2a", 0, 0, 0], ["Ca", "4i", 0.3768, 0, 0.3033], ["Pd", "4i", 0.153, 0, 0.433], ["Pd", "4i", 0.2829, 0, 0.9247], ["Si", "4i", 0.3431, 0, 0.6951]], "relaxed_in": "r²SCAN", "starting_structure": "a calculated one from the Alexandria database"}, "ground_state": {"method": "r²SCAN", "program": "our DFT code", "energy_above_hull_meV_per_atom": 74, "magnetic_order": "none"}, "run_times": {"this_property": ["Our DFT code, r²SCAN single point with Bader charges (9 atoms, 480 k-points): 16 s on 16 vCPUs (Intel Xeon)."]}}